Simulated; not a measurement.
{"material": "amorphous SiO₂/largely crystalline HfO₂ with an oxide layer of 50% Mg and 50% Sm", "family": "dipole layers between amorphous silica and largely crystalline hafnia", "design": {"dopant": "Mg", "codopant": "Sm", "share": 50}, "added_cations_1e14_per_cm2": {"Mg": 3.63, "Sm": 3.63}, "method": "Learned potentials made this structure. NEP89 quenched the two films, and PET-MAD relaxed them, and then, with every mass set to 25 u, melted the middle of the stack at 5000 K, held it at 3200 K for 4.5 ps, cooled it to 1400 K in 9 ps and then to 100 K, and relaxed it. r²SCAN in our DFT code at 500 eV (PAW, Γ point, dipole correction) then relaxed it for up to 12 steps, towards 0.12 eV/Å. Atoms tagged 0 stayed where the potentials put them, and those tagged 2 moved as one body. The undoped stacks' and crystalline oxides' values were calculated beforehand in our DFT code, with the same PAW files. A threshold shift is the vacuum step of a blank, which is the same stack with a layer of HfO₂, less this stack's. The learned potential is poor for open 4f shells, so it melted Y in place of Sm, and only the DFT relaxation tells the two apart. There Sm is trivalent, with its 4f electrons held in the core, so their levels are left out of the gap.", "check_against_measurements": "This method missed its check: for six elements, differences between mean shifts were 0.32 V off, where 0.25 was allowed and predicting no change gives 0.44. That supports a large change's direction, and not its size. The other quantities are unchecked. No measured shift was compared for Sm.", "limits": "There is no silicon channel, gate metal or fixed charge, and the layer was put at the interface by hand. The potentials have no explicit long-range electrostatics. PET-MAD's energies favour large dipoles more than r²SCAN's do, so it probably exaggerates differences between layers. The slab's free faces can set its gap. The melt's height is fixed by an assumed volume for each oxide, which the added thickness mostly repeats.", "note": "This is one small glass. Its step scatters from glass to glass by 0.6 to 1.2 V, depending on the layer, so only the mean of many is a prediction. A state's shares are as our DFT code divides it among the atoms, and another division would give other shares.", "caution": "Some of these results are doubtful; see the notes after them.", "zero_of_the_shifts": "The blank only adds HfO₂ to HfO₂, which should shift nothing, yet its vacuum step lies 0.26 ± 0.05 V from that of the stack with no layer, for an unknown cause. So the zero of these shifts is unsure by about that much, and those from the blank were mostly more negative than the measured ones.", "threshold_shift_of_all_cells_V": {"mean": -0.436, "standard_error": 0.072, "cells": 128, "mean_from_the_stack_with_no_layer": -0.172}, "r2SCAN": {"vacuum_step_hafnia_less_silica_eV": -2.372, "slab_gap_eV": 3.082, "highest_filled_state_shares": {"O": 0.94, "Si": 0.03, "Hf": 0.0, "Mg": 0.01, "Sm": 0.01}, "lowest_empty_state_shares": {"O": 0.39, "Si": 0.0, "Hf": 0.61, "Mg": 0.0, "Sm": 0.0}, "threshold_shift_V": 1.456, "largest_force_left_eV_per_angstrom": 0.076, "dopants": {"Mg": {"effective_coordination_number": 4.88, "oxygen_bond_angstrom": 2.063, "share_of_its_oxygens_on_Si": 0.5, "share_of_its_oxygens_on_Hf": 0.61}, "Sm": {"effective_coordination_number": 4.41, "oxygen_bond_angstrom": 2.272, "share_of_its_oxygens_on_Si": 0.67, "share_of_its_oxygens_on_Hf": 0.44}}, "Si_O_Si_bridges": 39, "oxygens_on_one_Si": 18, "O_O_bonds": 0}, "structure_from_the_learned_potentials": {"cell_angstrom": [10.5, 10.5, 29.0], "elements": "O O O O O O O O O O Si O O Si O Si O Si Si Si O O Si O Si Si O O O O O O O O O Si Si Si Si O O O O Si Si Si Si O O O O O O Si O Si Si Si O Si Si O O O Si O O O O O O O O O Hf O O Hf O O O O Hf Hf O Hf Hf O O O O O O O Hf Hf Hf O O O Hf O O O O Hf O O O O O Hf Hf O O O O Hf O O O Hf Hf O O Hf Hf O O O Hf O Hf O O Hf Hf O Hf O Hf O O O O Mg Sm O Mg Mg Sm O O O O O Mg O O Sm Sm O", "tags": "111111010110011001101100110001111110100000001100101011010100010101000000212212122222111121121111122112211112221212222211212122112222211111212211111111111111111111", "positions_angstrom": [[2.079, 4.281, 11.239], [2.922, 4.234, 14.288], [9.321, 9.792, 10.814], [1.383, 10.449, 10.134], [1.156, 6.37, 9.848], [0.457, 0.479, 14.164], [4.453, 9.65, 6.849], [10.36, 9.3, 16.119], [8.537, 1.467, 6.4], [9.4, 7.022, 10.965], [4.215, 5.012, 13.766], [7.376, 3.233, 5.087], [0.946, 4.693, 7.089], [4.942, 10.369, 12.131], [5.686, 0.243, 10.719], [6.876, 3.673, 9.01], [5.668, 2.308, 6.612], [1.229, 8.892, 16.851], [0.926, 3.318, 10.547], [7.638, 4.477, 6.128], [10.129, 4.341, 10.566], [7.019, 2.103, 9.42], [7.037, 1.801, 5.872], [3.736, 7.984, 8.908], [9.857, 0.16, 15.246], [10.359, 10.268, 9.645], [4.227, 7.091, 6.501], [0.634, 2.072, 6.68], [2.06, 8.692, 6.982], [0.774, 8.689, 12.043], [4.708, 1.025, 13.242], [6.956, 4.6, 10.415], [8.812, 8.382, 13.078], [8.306, 0.034, 14.916], [3.574, 5.471, 9.472], [10.15, 5.696, 7.112], [6.795, 5.507, 14.552], [1.544, 3.213, 7.418], [5.978, 0.838, 9.259], [6.539, 0.26, 5.495], [0.088, 8.867, 8.814], [5.784, 6.479, 8.477], [7.687, 3.846, 7.626], [4.573, 2.698, 7.738], [6.123, 5.399, 11.59], [4.606, 6.691, 9.511], [0.469, 8.68, 7.232], [9.09, 5.178, 5.987], [5.485, 6.799, 10.906], [5.279, 3.87, 8.652], [4.766, 4.699, 12.22], [10.352, 9.984, 6.457], [3.483, 9.65, 11.808], [9.696, 8.453, 11.78], [9.738, 0.863, 8.587], [2.438, 5.698, 10.608], [5.798, 6.813, 6.87], [10.107, 5.894, 10.084], [4.536, 1.378, 8.694], [9.944, 0.983, 6.986], [3.575, 8.362, 7.319], [6.921, 5.898, 12.921], [6.461, 5.6, 6.041], [0.668, 2.089, 11.48], [6.073, 9.755, 6.712], [5.208, 9.478, 15.436], [9.519, 5.755, 8.606], [6.605, 8.215, 6.56], [3.15, 3.108, 7.077], [6.627, 10.364, 8.127], [1.504, 2.949, 9.006], [10.481, 7.232, 6.715], [4.758, 1.306, 22.096], [2.943, 6.966, 11.427], [1.256, 8.027, 23.485], [1.253, 9.281, 21.902], [10.071, 10.373, 20.189], [6.505, 5.442, 22.385], [4.727, 0.276, 18.236], [1.258, 6.556, 22.098], [6.504, 4.068, 23.855], [8.252, 9.283, 21.902], [10.006, 5.444, 22.385], [4.758, 2.775, 23.487], [6.333, 2.74, 19.634], [1.431, 3.915, 19.79], [9.985, 0.844, 18.36], [10.091, 7.808, 20.134], [8.255, 6.558, 22.095], [3.117, 6.087, 16.424], [3.292, 2.736, 19.61], [1.259, 4.03, 21.905], [6.409, 7.887, 19.937], [3.055, 7.925, 19.717], [2.206, 4.233, 16.187], [4.303, 7.69, 15.848], [2.866, 1.214, 18.432], [3.008, 1.628, 23.913], [3.005, 4.069, 23.864], [0.327, 4.06, 15.988], [8.129, 3.941, 19.754], [10.001, 1.629, 23.912], [3.008, 6.879, 23.913], [4.886, 5.224, 18.277], [8.656, 2.32, 18.66], [6.527, 6.521, 18.408], [10.013, 4.834, 20.088], [6.505, 9.319, 23.86], [8.256, 1.311, 22.087], [4.756, 6.558, 22.094], [8.321, 7.457, 18.303], [10.003, 0.193, 22.386], [4.785, 4.067, 19.824], [6.504, 6.877, 23.912], [10.006, 6.879, 23.911], [4.762, 9.282, 21.9], [4.753, 4.03, 21.904], [3.005, 0.193, 22.385], [1.366, 10.16, 18.037], [6.584, 5.27, 20.24], [1.255, 1.306, 22.102], [4.744, 9.122, 19.662], [4.757, 8.027, 23.485], [6.467, 10.407, 20.223], [3.006, 9.32, 23.854], [8.256, 2.777, 23.481], [6.689, 1.125, 18.456], [9.916, 1.346, 16.424], [8.256, 4.035, 21.899], [6.51, 1.626, 23.91], [8.255, 8.028, 23.486], [10.004, 4.071, 23.856], [6.508, 0.19, 22.384], [3.026, 5.185, 20.312], [2.947, 10.444, 20.196], [1.282, 8.873, 19.855], [8.292, 8.849, 19.794], [5.482, 4.526, 14.701], [1.256, 2.779, 23.489], [6.457, 6.869, 15.458], [3.007, 5.441, 22.39], [10.001, 9.32, 23.858], [0.964, 2.138, 18.909], [1.541, 4.968, 18.18], [1.006, 7.701, 17.939], [2.107, 8.594, 10.567], [8.823, 3.404, 16.362], [8.093, 4.74, 14.982], [10.037, 6.442, 18.607], [4.344, 7.808, 12.394], [1.514, 0.356, 12.348], [2.599, 8.843, 16.051], [6.538, 1.876, 16.648], [8.018, 4.9, 18.028], [4.992, 7.85, 17.833], [3.103, 2.272, 16.701], [3.05, 6.352, 18.417], [4.156, 6.67, 13.971], [5.786, 9.11, 12.721], [7.216, 8.814, 14.325], [4.883, 1.109, 15.431], [8.221, 10.244, 18.28]]}, "structure_after_r2SCAN": {"cell_angstrom": [10.5, 10.5, 29.0], "elements": "O O O O O O O O O O Si O O Si O Si O Si Si Si O O Si O Si Si O O O O O O O O O Si Si Si Si O O O O Si Si Si Si O O O O O O Si O Si Si Si O Si Si O O O Si O O O O O O O O O Hf O O Hf O O O O Hf Hf O Hf Hf O O O O O O O Hf Hf Hf O O O Hf O O O O Hf O O O O O Hf Hf O O O O Hf O O O Hf Hf O O Hf Hf O O O Hf O Hf O O Hf Hf O Hf O Hf O O O O Mg Sm O Mg Mg Sm O O O O O Mg O O Sm Sm O", "tags": "111111010110011001101100110001111110100000001100101011010100010101000000212212122222111121121111122112211112221212222211212122112222211111212211111111111111111111", "positions_angstrom": [[2.121, 4.236, 11.224], [3.114, 3.966, 14.228], [9.481, 9.818, 10.869], [1.499, 10.458, 10.022], [1.197, 6.325, 9.805], [0.629, 0.228, 14.104], [4.453, 9.65, 6.849], [10.62, 8.926, 16.018], [8.537, 1.467, 6.4], [9.481, 7.049, 10.936], [4.386, 4.774, 13.695], [7.376, 3.233, 5.087], [0.946, 4.693, 7.089], [5.071, 10.213, 12.072], [5.801, 0.189, 10.707], [6.876, 3.673, 9.01], [5.668, 2.308, 6.612], [1.482, 8.539, 16.773], [0.934, 3.302, 10.537], [7.638, 4.477, 6.128], [10.158, 4.348, 10.581], [7.006, 2.107, 9.432], [7.037, 1.801, 5.872], [3.736, 7.984, 8.908], [10.093, -0.187, 15.211], [10.44, 10.29, 9.627], [4.227, 7.091, 6.501], [0.634, 2.072, 6.68], [2.06, 8.692, 6.982], [1.006, 8.642, 11.916], [4.71, 0.842, 13.182], [7.065, 4.597, 10.381], [9.182, 8.314, 13.124], [8.509, -0.206, 14.987], [3.585, 5.436, 9.395], [10.15, 5.696, 7.112], [6.974, 5.22, 14.496], [1.544, 3.213, 7.418], [5.978, 0.838, 9.259], [6.539, 0.26, 5.495], [0.088, 8.867, 8.814], [5.784, 6.479, 8.477], [7.687, 3.846, 7.626], [4.573, 2.698, 7.738], [6.218, 5.344, 11.552], [4.605, 6.664, 9.516], [0.469, 8.68, 7.232], [9.09, 5.178, 5.987], [5.538, 6.722, 10.902], [5.279, 3.87, 8.652], [4.909, 4.536, 12.143], [10.352, 9.984, 6.457], [3.66, 9.472, 11.678], [9.92, 8.446, 11.738], [9.738, 0.863, 8.587], [2.47, 5.636, 10.55], [5.798, 6.813, 6.87], [10.143, 5.887, 10.066], [4.536, 1.378, 8.694], [9.944, 0.983, 6.986], [3.575, 8.362, 7.319], [7.014, 5.818, 12.917], [6.461, 5.6, 6.041], [0.658, 2.06, 11.449], [6.073, 9.755, 6.712], [5.413, 9.161, 15.422], [9.519, 5.755, 8.606], [6.605, 8.215, 6.56], [3.15, 3.108, 7.077], [6.627, 10.364, 8.127], [1.504, 2.949, 9.006], [10.481, 7.232, 6.715], [5.128, 0.872, 22.033], [3.048, 6.881, 11.355], [1.626, 7.593, 23.423], [1.623, 8.847, 21.84], [10.431, 9.94, 20.14], [6.874, 5.008, 22.322], [5.063, -0.081, 18.191], [1.628, 6.121, 22.035], [6.874, 3.634, 23.793], [8.622, 8.849, 21.84], [10.375, 5.01, 22.323], [5.127, 2.341, 23.424], [6.682, 2.353, 19.605], [1.793, 3.523, 19.738], [10.322, 0.478, 18.341], [10.438, 7.372, 20.077], [8.625, 6.124, 22.032], [3.408, 5.74, 16.403], [3.656, 2.361, 19.537], [1.628, 3.596, 21.843], [6.753, 7.493, 19.835], [3.384, 7.53, 19.672], [2.465, 3.901, 16.146], [4.532, 7.364, 15.825], [3.191, 0.832, 18.403], [3.377, 1.194, 23.85], [3.375, 3.635, 23.801], [0.593, 3.749, 15.975], [8.472, 3.575, 19.678], [10.37, 1.195, 23.85], [3.377, 6.445, 23.85], [5.237, 4.832, 18.197], [8.987, 1.926, 18.655], [6.857, 6.151, 18.28], [10.363, 4.433, 20.036], [6.875, 8.885, 23.798], [8.626, 0.877, 22.024], [5.125, 6.124, 22.031], [8.673, 7.05, 18.226], [10.373, -0.241, 22.323], [5.153, 3.685, 19.758], [6.874, 6.443, 23.85], [10.375, 6.445, 23.849], [5.131, 8.848, 21.838], [5.122, 3.596, 21.842], [3.375, -0.241, 22.323], [1.676, 9.782, 17.969], [6.932, 4.891, 20.175], [1.624, 0.872, 22.04], [5.08, 8.731, 19.585], [5.127, 7.593, 23.422], [6.815, 9.998, 20.172], [3.376, 8.886, 23.792], [8.625, 2.343, 23.419], [7.038, 0.748, 18.428], [10.275, 0.951, 16.428], [8.625, 3.601, 21.837], [6.88, 1.192, 23.847], [8.624, 7.594, 23.424], [10.374, 3.637, 23.794], [6.878, -0.244, 22.322], [3.398, 4.792, 20.254], [3.294, 10.046, 20.134], [1.604, 8.464, 19.781], [8.64, 8.431, 19.724], [5.663, 4.24, 14.594], [1.625, 2.345, 23.427], [6.669, 6.49, 15.541], [3.376, 5.007, 22.327], [10.37, 8.886, 23.795], [1.304, 1.735, 18.941], [1.87, 4.607, 18.15], [1.29, 7.347, 17.859], [2.256, 8.566, 10.418], [9.023, 2.993, 16.206], [8.293, 4.436, 14.807], [10.402, 6.026, 18.508], [4.409, 7.691, 12.394], [1.781, 0.383, 12.281], [2.839, 8.494, 15.956], [6.862, 1.588, 16.668], [8.312, 4.499, 17.943], [5.273, 7.495, 17.799], [3.354, 1.941, 16.685], [3.426, 5.951, 18.395], [4.347, 6.431, 13.929], [5.926, 8.977, 12.694], [7.434, 8.493, 14.286], [5.119, 0.856, 15.395], [8.568, 9.852, 18.244]]}, "notes_on_the_results": {"known_limit": "Where our DFT code holds a lanthanide's 4f shell in the core, it uses pslibrary's PAW files with an added f projector. That projector was set by agreement with VASP, so a repeat in VASP isn't wholly independent. "}, "run_times": ["melt and quench of 2 cells with the learned potential PET-MAD, 64 runs (162 atoms): 2,073 to 5,385 s each on 4 vCPUs (AMD EPYC, Intel Xeon).", "r²SCAN relaxation in our DFT code, 128 runs (162 atoms): 126 to 837 s each on 16 vCPUs (AMD EPYC, Intel Xeon).", "HSE06 single point in our DFT code, 4 runs (162 atoms): 454 to 574 s each on 16 vCPUs (AMD EPYC)."]}